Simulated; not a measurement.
{"formula": "Bi12SnO20", "space_group": "I23", "property": "doping limits", "method": {"name": "r²SCAN supercells of the charged native defects, at one k-point, corrected for their size, and set against HSE06's band edges", "program": "VASP 6.6.1, with our DFT code for the band edges and the permittivity, and pydefect 0.10.1 for the correction", "known_error": "Where two crystals' limits differed by 0.75 eV or more, the one with the lower value had reached the higher measured carrier density in 26 of 26 p-type pairs, mostly against three oxides, and 36 of 47 n-type ones, and in wide gaps the limits can be too hopeful by 0.7 eV or more."}, "notes": ["A limit is the Fermi level at which the first of these native defects costs nothing, and says nothing of whether a dopant dissolves or is shallow.", "The remaining notes are on the crystal's structure and ground state.", "With spin–orbit coupling a gap in r²SCAN is usually too narrow, so it needn't be nearer the real one than the gap without."], "caution": "Some of these results are doubtful; see the notes after them.", "values": {"host_band_gap_eV": 3.52, "p_type_limit_above_valence_band_eV": 1.51, "n_type_limit_below_conduction_band_eV": 0.95, "growth_for_these_limits": "the best for each doping"}, "structure": {"cell": {"a": 10.26}, "sites": [["Bi", "24f", 0.0153, 0.1767, 0.3198], ["Sn", "2a", 0, 0, 0], ["O", "8c", 0.1888, 0.1888, 0.1888], ["O", "8c", 0.3894, 0.3894, 0.3894], ["O", "24f", 0.0119, 0.3661, 0.7455]], "relaxed_in": "r²SCAN", "starting_structure": "a calculated one from the Materials Cloud three-dimensional crystals database, as copied in the data set Massive Atomic Diversity"}, "ground_state": {"method": "r²SCAN", "program": "our DFT code", "energy_above_hull_meV_per_atom": 16, "magnetic_order": "none"}, "notes_on_the_results": {"notes": ["The limits are from vacancies of Bi, Sn and O; the vacancy of a whole SnO₄ ion; interstitial Bi, Sn and O; the antisites O on Bi, O on Sn, Bi on O, Bi on Sn, Sn on O and Sn on Bi. Net charges are in brackets, with any spin. With its electrons paired, each is taken at its usual charges, or, if it has none, at growing charges of both signs, up to one that is too great for it, and beyond 4 only as far as its ions' full charges lead. Unpaired electrons are tried where one of those states has a level for them. A listed state needn't be the defect's stable one anywhere in the gap, and at a high charge may include carriers that the host traps beside it. No molecular ion was calculated as an interstitial. The supercell has 66 atoms, and its images lie 10.3 Å apart. There, at one mean-value k-point, away from Γ, VASP relaxed 122 defect structures with PBEsol, and then, with r²SCAN, each defect's best at each charge that it held. A relaxation stops, often at its first step in the second functional, once it is predicted to gain under 4 meV more in the first or 8 meV in the second, and that gain is counted. One that runs out of steps may have up to 50 meV left. The size correction (after Kumagai and Oba) uses a static permittivity of 39.", "Aligned by the mean electrostatic potential, HSE06's valence-band top lies 0.50 eV below r²SCAN's, and its conduction-band bottom 0.20 eV above r²SCAN's, whose gap is 2.82 eV with the supercell's settings. These values leave out spin–orbit coupling, which narrows the ground state's gap by 0.28 eV. The chemical potentials are bounded by the crystal's competing phases, calculated in our DFT code with r²SCAN at 0 K, and by O₂ at 1000 K and 1 bar, with free energies from CODATA and the NIST-JANAF tables. Any lower form of its own formula is ignored. These energies put the crystal 16 meV per atom above its competing phases of other formulas, which is within the functional's error, so it is taken as level with them, which narrows the chemical potentials' range or fixes them.", "p-type limit: 1.51 eV, counted from the valence-band top into the gap. With the Fermi level there, the SnO₄ vacancy (4+) costs nothing. This is with chemical potentials, counted from the elements at 0 K, of −1.56 eV for Bi, −3.58 eV for Sn and −1.10 eV for O, in equilibrium with O₂ gas at 1000 K and 1 bar, solid Bi₂O₃ from the Materials Project and solid Bi₂Sn₂O₇ from OQMD. The limit depends on how stable solid Bi₂Sn₂O₇ really is, for which only a predicted structure was used.", "In that growth, with the Fermi level at the valence-band top, the formation energies, in the order in which the donors would pin it, are −6.04 eV for the SnO₄ vacancy (4+), −3.26 eV for the SnO₄ vacancy (3+, spin 1/2), −2.12 eV for the O vacancy (2+), −4.12 eV for Bi on O (5+), −4.75 eV for Sn on O (6+), −0.79 eV for Bi on Sn (+), −1.78 eV for interstitial Bi (3+), −2.22 eV for Bi on O (4+, spin 1/2), −1.98 eV for Sn on O (5+, spin 1/2), −1.09 eV for Sn on O (4+), −0.81 eV for Bi on O (3+), −1.07 eV for interstitial Sn (4+), −0.17 eV for interstitial Sn (3+, spin 1/2), 0.00 eV for Sn on Bi (+), 1.26 eV for Sn on O (3+, spin 1/2), 1.00 eV for interstitial Sn (2+), 1.00 eV for interstitial Bi (2+, spin 1/2), 0.57 eV for the O vacancy (+, spin 1/2), 2.41 eV for Bi on O (2+, spin 1/2), 2.57 eV for Sn on O (2+), 3.62 eV for O on Sn (2+), 4.47 eV for Bi on O (+), 4.50 eV for O on Sn (+, spin 1/2), 4.64 eV for O on Bi (+) and 5.97 eV for Sn on O (+, spin 1/2). For O on Sn (4+) and a lower form of Sn on O (6+) there is only a rough estimate from PBEsol, by which each would pin the Fermi level later. Around the SnO₄ vacancy (4+), its 12 nearest Bi (at first 3.75 Å away) move about 0.1 Å outwards, counted from where the ion's middle was.", "n-type limit: 0.95 eV, counted from the conduction-band bottom into the gap. With the Fermi level there, Bi on Sn (−) costs nothing. This is with chemical potentials, counted from the elements at 0 K, of 0.00 eV for Bi, −1.50 eV for Sn and −2.14 eV for O, in equilibrium with elemental Bi, solid Bi₂O₃ from the Materials Project and solid Bi₂Sn₂O₇ from OQMD. The limit depends on how stable solid Bi₂Sn₂O₇ really is, for which only a predicted structure was used.", "In that growth, with the Fermi level at the conduction-band bottom, the formation energies, in the order in which the acceptors would pin it, are −0.95 eV for Bi on Sn (−), −3.68 eV for the Sn vacancy (4−), −4.82 eV for O on Sn (6−), −1.44 eV for the Bi vacancy (3−), −0.75 eV for interstitial O (2−), −0.90 eV for O on Sn (4−), −0.45 eV for interstitial O (3−, spin 1/2), 0.23 eV for Sn on Bi (−), 1.29 eV for O on Bi (3−), 2.07 eV for Bi on O (3−), 3.48 eV for Sn on O (4−), 1.88 eV for the Bi vacancy (2−, spin 1/2), 1.31 eV for interstitial O (−, spin 1/2), 4.02 eV for Sn on O (3−, spin 1/2), 2.88 eV for Bi on O (2−, spin 1/2), 3.44 eV for O on Bi (2−, spin 1/2), 3.49 eV for O on Sn (2−), 4.04 eV for Sn on O (2−), 3.06 eV for Bi on O (−), 5.03 eV for Sn on O (−, spin 1/2), 5.28 eV for O on Sn (−, spin 1/2) and 5.64 eV for O on Bi (−). Where a defect costs more at a greater charge, by these energies it never takes that charge with the Fermi level in the gap. For a lower form of O on Bi (3−), O on Bi (5−), a lower form of Bi on O (−), a lower form of Sn on O (2−) and a lower form of Sn on O (4−) there is only a rough estimate from PBEsol, by which each would pin the Fermi level later. Bi on Sn (−) has 4 O at 2.26 Å, where Sn had 4 O at 1.97 Å.", "HSE06 often falls short in a gap this wide. DD-RSH-CAM, a hybrid whose exact exchange follows the crystal's screening in r²SCAN, puts the band edges 4.1 eV apart, by our DFT code and without spin–orbit coupling. In oxides that is often 0.5 eV or more too wide. With its edges in place of HSE06's, the same defects would give a p-type limit of 1.93 eV and an n-type limit of 1.16 eV. In our tests on four oxides and nitrides, published n-type limits lay within about 0.2 eV of DD-RSH-CAM's, and three p-type ones between the two hybrids'.", "Interstitial Bi (5+), interstitial Bi (4+), O on Bi (3+) and O on Bi (2+) are left out, since each doesn't hold that charge here, and takes electrons from the valence band or from distant atoms. Whether a defect holds a charge was tested only in PBEsol or r²SCAN, so a state that is left out might be held with the Fermi level between r²SCAN's band edge and HSE06's. A hole or an electron in a wide orbital that is made of a band's own states is taken to move with that band's edge from r²SCAN to HSE06. The formation energies above include that change, which is 0.20 eV for Bi on O (2+, spin 1/2), 0.20 eV for Sn on O (+, spin 1/2), 0.50 eV for the Bi vacancy (2−, spin 1/2) and 0.20 eV for interstitial O (3−, spin 1/2).", "The remaining notes are on the crystal's structure and ground state.", "The ground state's band edges weren't searched for again with spin–orbit coupling, so its gap with that may be too wide.", "Without spin–orbit coupling, a wide gap in r²SCAN of an oxide of Bi is typically within about 10% of the measured edge of absorption."]}, "run_times": {"this_property": ["Our DFT code, r²SCAN single point (33 atoms, 5×5×5 k-mesh): 16 s on 16 vCPUs (AMD EPYC).", "Our DFT code, HSE06 single point with band energies (33 atoms, 3×3×3 k-mesh, bands at 1 k-point): 96 s on 16 vCPUs (AMD EPYC).", "Our DFT code, r²SCAN single point with band energies (33 atoms, 32 k-points, bands at 4 k-points): 24 s on 4 vCPUs (AMD EPYC).", "Our DFT code, r²SCAN DFPT Γ-point phonons, permittivity and Born charges with their ground state (33 atoms, 3×3×3 k-mesh, further k-points of its own for the field's response): 2.4 min on 16 vCPUs (AMD EPYC).", "pydefect, finite-size charge corrections, 169 runs: 2 to 5 s each on 4 vCPUs, summing to 7.5 min.", "Our DFT code, r²SCAN DFPT permittivity and Born charges with their ground state (33 atoms, 3×3×3 k-mesh, further k-points of its own for the field's response): 37 s on 16 vCPUs (AMD EPYC).", "Our DFT code, RPA@r²SCAN dielectric matrix at one q-point with its ground state (33 atoms, 1 k-point, 2,253 empty bands, 100 eV screening cutoff): 71 s on 16 vCPUs (AMD EPYC).", "Our DFT code, DD-RSH-CAM single point (33 atoms, 3×3×3 k-mesh): 1.9 min on 16 vCPUs (AMD EPYC).", "Our DFT code, DD-RSH-CAM's screened stand-in single point with band energies (33 atoms, 3×3×3 k-mesh, bands at 1 k-point): 2.8 min on 16 vCPUs (AMD EPYC).", "Its runs, timed or not, include those on the perfect crystal, and any on an element, but not those behind its hull of competing phases."]}}